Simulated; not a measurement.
{"formula": "V2Co3Ru", "space_group": "Cmmm", "property": "orbital make-up of the electronic states", "method": {"name": "r²SCAN, with Löwdin's projections of the states", "program": "our DFT code", "known_error": "In our tests on 61 crystals, our DFT code and VASP agreed within 0.05 eV on a centre and 1 point on a share nine times in ten, but another choice of orbitals often changes a share by 10 to 60% of itself, and typically moves a centre by 0.1 eV, or by 0.3 for an early metal's d and 0.7 for a metal's p."}, "notes": ["Our DFT code projects the states on free atoms' orbitals, made orthogonal by Löwdin's method, and our own script averages over energy, so counts and shares are approximate.", "A shell's centre is the mean energy of the middle 80% of its filled states, over all its element's atoms, and its marks are the means around their 10% and 90% points. Its count includes its share of the bonds, so a formally empty shell has one too.", "Energies are from the Fermi level, and states are counted down to −12 eV, or −17 for V 3d. A shell may have gaps between its marks, so its centre is a mean and needn't be a level. Weight in a distant band can pull a mark far out, and the centre too.", "Densities of states are of both spins, and are converged to about 5%, except beside narrow peaks and in dips. Those at the Fermi level are averaged over about 0.1 eV, so beside a steep edge they take in its tail.", "The rest of the states lies in shells that aren't named, such as most elements' outer s, or in no orbital, as between the atoms. Most metals' empty p shells aren't projected on, so their neighbours' counts and shares take in part of that weight.", "The remaining notes are on the crystal's structure and ground state.", "r²SCAN puts the magnetic metals Cr, Fe and Co too low in energy beside many of their compounds, so one that has been made can seem unstable, most of all where that element is among its competing phases.", "r²SCAN can give a metal moments that are too large, or that the real one lacks, and can choose the wrong order."], "values": {"filled_shells": {"V 3d": {"electrons_per_atom": 4.0, "centre_eV": -2.23, "lower_mark_eV": -4.6, "upper_mark_eV": -0.5}, "Co 3d": {"electrons_per_atom": 7.7, "centre_eV": -2.61, "lower_mark_eV": -4.5, "upper_mark_eV": -1.0}, "Ru 4d": {"electrons_per_atom": 7.4, "centre_eV": -3.35, "lower_mark_eV": -5.2, "upper_mark_eV": -1.0}}, "states_at_the_fermi_level_per_eV_per_atom": 0.74, "mean_states_per_eV_per_atom_in_ranges_from_the_fermi_level": {"−1.5 to 0 eV": 1.12, "−0.3 to 0 eV": 0.67, "0 to 0.3 eV": 0.75, "0 to 1.5 eV": 1.24}, "shares_at_the_fermi_level_percent": {"V 3d": 44, "Co 3d": 33, "Ru 4d": 15, "the rest": 9}, "states_at_the_fermi_level_per_eV_per_atom_of_its_element": {"V 3d": 0.98, "Co 3d": 0.49, "Ru 4d": 0.67}}, "structure": {"cell": {"a": 3.649, "b": 11.065, "c": 3.531}, "sites": [["V", "4i", 0, 0.3374, 0], ["Co", "2c", 0.5, 0, 0.5], ["Co", "4j", 0, 0.167, 0.5], ["Ru", "2a", 0, 0, 0]], "relaxed_in": "r²SCAN", "starting_structure": "a calculated one from the Alexandria database"}, "ground_state": {"method": "r²SCAN", "program": "our DFT code", "energy_above_hull_meV_per_atom": 107, "magnetic_order": "antiferromagnetic"}, "notes_on_the_results": {"notes": ["Within 1.5 eV of the Fermi level the density of states, per eV and atom and averaged over about 0.1 eV, is highest (1.82) at +1.00 eV. Within 1.5 eV of the Fermi level it is lowest (0.56) at +0.45 eV."]}, "run_times": {"this_property": ["Our DFT code, r²SCAN single point with density of states (12 atoms, 10×10×10 k-mesh, 19×19×19 k-mesh for the density of states, spin-polarised): 1.9 min on 16 vCPUs (AMD EPYC)."]}}